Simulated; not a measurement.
{"formula": "NaNiO2", "space_group": "C2/m", "property": "the elastic constants, and the bulk, shear and Young's moduli", "method": {"name": "small strains, starting from the crystal as relaxed in revPBE+D3", "program": "our DFT code", "run_in": "revPBE+D3", "as_run": ["Our DFT code strained the relaxed crystal, in revPBE+D3."], "by_quantity": ["bulk modulus: revPBE+D3, Hill's mean"], "in_general": "The cell is strained slightly along each independent direction, its atoms are relaxed, and the elastic constants are read from the stresses, in the ground state's own method and magnetic order. The moduli are Hill's means for a dense polycrystal at 0 K. They say how a perfect crystal gives at first, and nothing of when it yields or breaks. Our DFT code, VASP or ABINIT gives the forces and stresses, and our own scripts fit the constants to them. Outside our DFT code they also relax the atoms, and they correct VASP's stress for its cutoff.", "caveats": ["The ground state's runs didn't search the filling of the open d or f shell, so a state of lower energy, perhaps with a gap, may have been missed."]}, "notes": ["Our DFT code strained the relaxed crystal, in revPBE+D3."], "values": {"bulk_modulus_in_GPa": 118, "shear_modulus_in_GPa": 71, "Young's_modulus_in_GPa": 178}, "structure": {"cell": {"a": 5.383, "b": 2.842, "c": 5.538, "beta": 110.83}, "sites": [["Na", "2a", 0, 0, 0], ["Ni", "2d", 0, 0.5, 0.5], ["O", "4i", 0.2134, 0, 0.6975]], "relaxed_in": "revPBE+D3", "starting_structure": "a measured one from the Crystallography Open Database"}, "notes_on_the_results": {"notes": ["Elastic constants in GPa (atoms relaxed under strains of about 2%, x along a and y in the plane of a and b): C₁₁ = 182, C₁₂ = 83.5, C₁₃ = 59.8, C₂₂ = 297, C₂₃ = 71.2, C₃₃ = 193, C₄₄ = 69.0, C₅₅ = 68.7, C₆₆ = 79.1, C₁₅ = 3.9, C₂₅ = 19.0, C₃₅ = 10.5, C₄₆ = 24.6.", "A polycrystal, by Hill's mean: bulk modulus 118 GPa, shear modulus 71.1 GPa, Young's modulus 178 GPa, Poisson's ratio 0.25."]}, "run_times": {"this_calculation": ["Our DFT code, revPBE+D3 relaxation in a fixed cell for the elastic constants, 9 runs (8 atoms, 4,032 k-points, spin-polarised): from 38 s (3 steps) to 5.0 min (5 steps) on 16 vCPUs, summing to 26 min."]}}